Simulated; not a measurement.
{"formula": "Pt9AuAl2", "space_group": "P4/mmm", "property": "optical response and colour of a metal", "method": {"name": "r²SCAN", "program": "dft", "known_error": "In our tests on 21 metals, its reflectance near 633 nm missed the measured one by 4 percentage points in the median, but by 19 to 28 in copper, TiN and AuAl₂, and in an earlier test by 38 in VN."}, "notes": ["The spectrum is that of independent particles, without local fields or spin–orbit coupling. The free electrons' damping isn't calculated, but taken as 0.1 eV. The transitions between bands are smeared by 0.1 eV, and their lifetimes, which would smooth peaks and dips, are left out.", "A reflectance is a flat surface's at normal incidence, and the colour is that of its mirror reflection in daylight. They and ε are means over polarisations. The film is free-standing and has that mean ε, and the sunlight is AM1.5G. The sphere is far smaller than the wavelength, and a value for a range is a mean over photon energy. The dip is the lowest clear local minimum from 390 to 750 nm, and its place is only rough.", "The lowest plasmon is taken as the first energy at which ε₁ rises through zero with an ε₂ under 2, or under 5 if that zero is sharp."], "values": {"unscreened_plasma_energy_of_free_electrons_eV": 4.75, "least_unscreened_plasma_energy_over_polarisations_eV": 3.35, "polarisation_of_plasmon_and_onset": "across c", "lowest_plasmon_eV": null, "interband_onset_eV": null, "reflectance_percent": {"450 nm": 63, "550 nm": 66, "633 nm": 65, "650 nm": 64}, "permittivity_at_633_nm": {"ε1": -7.2, "ε2": 32}, "dip_in_reflectance": {"wavelength_nm": 700, "reflectance_percent": 62}, "interband_ε2": {"0.5 eV": 94, "0.75 eV": 61, "1 eV": 38, "1.25 eV": 30, "1.5 eV": 30, "2 eV": 31, "3 eV": 12, "5 eV": 5.5}, "plasmonic_quality_−ε1/ε2_at_633_nm": 0.23, "colour_CIELAB": {"L*": 85, "a*": -3, "b*": 3, "C*": 4}, "sunlight_absorbed_by_an_opaque_piece_percent": 32, "daylight_through_a_10_nm_film_percent": 15, "width_of_hyperbolic_range_eV": 0.0, "absorption_of_a_small_sphere_in_water_um2_per_um3": {"400 to 700 nm": 14, "700 to 1350 nm": 4.2}, "mean_interband_ε2_from_800_to_2500_nm": 46}, "structure": {"cell": {"a": 3.909, "c": 11.854}, "sites": [["Pt", "1a", 0, 0, 0], ["Pt", "2e", 0, 0.5, 0.5], ["Pt", "2g", 0, 0, 0.3394], ["Pt", "4i", 0, 0.5, 0.1772], ["Au", "1c", 0.5, 0.5, 0], ["Al", "2h", 0.5, 0.5, 0.3312]], "relaxed_in": "r²SCAN", "starting_structure": "a calculated one from the Alexandria database"}, "ground_state": {"method": "r²SCAN", "program": "dft", "energy_above_hull_meV_per_atom": 38, "magnetic_order": "none"}, "notes_on_the_results": {"notes": ["The free electrons' plasma energy is 4.75 eV (5.3 across c and 3.4 along c). The plasmon is given for light polarised across c, where the crystal conducts best. That polarisation's ε₁ first rises through zero at 5.50 eV, but with an ε₂ of 5.3 that is too damped to count as a plasmon. That polarisation has no plasmon up to 24 eV.", "For light polarised across c, the ε₂ of the transitions between bands is already over 1 at 0.3 eV, the lowest energy that is looked at, so no onset is given.", "At 633 nm, depending on the polarisation, it reflects 64% across c and 67% along c, a contrast of 3 points.", "The absorption of a small sphere of it in water has no strong, clear peak between 0.5 and 5 eV, but rises to 79 μm² per μm³ by 5 eV. The sphere's plasmon needs ε₁ near −3.5 and a small ε₂.", "From 1.47 eV to 1.82 eV, ε₁ is negative for one polarisation and positive for another, and that is the widest of several such stretches. But to count as hyperbolic it has to be larger in size than ε₂ in both, and no such range is 0.05 eV wide. Within that stretch it comes nearest at 1.68 eV, where ε is −6.8 + 27i across c and 3.0 + 35i along c."]}, "run_times": {"this_property": ["r²SCAN single point with independent-particle optics (12 atoms, 324 k-points, 162-point k-mesh for the optics, 197 bands, k·p interpolation between the k-points): 4.2 min on 4 vCPUs (Intel Xeon)."]}}